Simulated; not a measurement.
{"formula": "Zr2Ga", "space_group": "I4/mcm", "property": "relaxed structure and ground state", "method": {"name": "r²SCAN+D3", "program": "dft", "in_general": "The crystal is relaxed with density functional theory in a plane-wave PAW code, using r²SCAN+D3, with spin. That is r²SCAN, a meta-GGA functional, with the D3(BJ) correction for dispersion forces. DFT starts from a learned potential's guess (PET-MAD or PET-OMat) where that lies near the starting structure, and from the starting structure too where the guess goes far. A few collinear magnetic orders are tried wherever a moment survives, and the relaxation keeps the starting symmetry unless such an order lowers it. All this is at 0 K, for perfectly ordered crystals, without zero-point energy, spin–orbit coupling or a Hubbard U. D3 adds an attraction between pairs of atoms, whose strength goes by their elements and their numbers of neighbours. It is used with Becke–Johnson damping and without its three-body term. D4 has one, but its pair terms differ too, since they depend on charges and have other fitted numbers. In the binding between layers, chains or molecules, that difference outweighed the triples in about half of 38 crystals that we compared. For some elements the pairs' strength can change abruptly with the number of neighbours, which put steps of up to 75 meV per atom in the energies of their measured crystals as we scaled the cells. Such steps turned up with Cr, Mn, Fe, Co, Ni, Ge, Mo, Tc, Ru, Pd, In, Sn, W, Re, Tl and Pb, though seldom with some of them."}, "values": {"volume_Å3_per_atom": 20.02, "density_g_per_cm3": 6.97, "formation_energy_eV_per_atom": -0.544, "band_gap_eV": 0.0, "magnetic_order": "none"}, "structure": {"cell": {"a": 6.66, "c": 5.416}, "sites": [["Zr", "8h", 0.1537, 0.6537, 0], ["Ga", "4a", 0, 0, 0.25]], "relaxed_in": "r²SCAN+D3", "starting_structure": "a measured one from the Crystallography Open Database", "before_relaxation": {"space_group": "I4/mcm", "cell": {"a": 6.708, "c": 5.437}, "sites": [["Zr", "8h", 0.1543, 0.6543, 0], ["Ga", "4a", 0, 0, 0.25]]}}, "measured": ["Measured at an unlisted temperature: a = 6.708 Å and c = 5.437 Å (Havinga et al., Journal of the Less-Common Metals 27, 169, 1972; COD 1524521). The relaxed volume is 1.8% smaller. In the measured cell, the relaxed fractional coordinates put every atom within 0.01 Å of its measured place."], "notes_on_the_results": {"notes": ["Relaxed Zr₂Ga: space group I4/mcm, 6 atoms in the primitive cell, 20.02 Å³ per atom, 6.97 g/cm³", "Neighbours: Zr has 4 Ga at 2.86 Å and 11 Zr (1 at 2.90 and 10 at 3.26 to 3.57 Å). Ga has 2 Ga at 2.71 Å and 8 Zr at 2.86 Å.", "Formation energy: −0.544 eV per atom, from ω-Zr (space group P6/mmm; r²SCAN+D3 puts this form 16 meV per atom lower than hcp Zr) and α-Ga (space group Cmce).", "Magnetism: no moments. No lower state came from starting with parallel or opposed spins.", "Band gap (r²SCAN+D3): none, so it is a metal. The density of states at the Fermi level, averaged over about 0.1 eV, is 0.82 per eV per atom."]}, "run_times": {"this_calculation": ["r²SCAN+D3 single point, 11 runs: from 4 s (6 atoms, 256 k-points, light settings) to 18 s (6 atoms, 256 k-points, spin-polarised, light settings) on 4 vCPUs, summing to 85 s.", "r²SCAN+D3 relaxation (6 atoms, 7×7×7 k-mesh, 7 steps): 9 s on 4 vCPUs (AMD EPYC).", "r²SCAN+D3 relaxation (6 atoms, 9×9×9 k-mesh, 4 steps): 8 s on 16 vCPUs (Intel Xeon).", "r²SCAN+D3 single point with band energies (6 atoms, 360 k-points, bands at 163 k-points): 15 s on 4 vCPUs (Intel Xeon).", "s-dftd3, D3 dispersion energies at several volumes (6 atoms): 1 s on 4 vCPUs (AMD EPYC).", "Together these used 9.5 vCPU-minutes."]}}